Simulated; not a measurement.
{"formula": "CaGeO3", "space_group": "R-3", "property": "Bader charges", "method": {"name": "r²SCAN, with Bader's analysis of the density", "program": "our DFT code", "known_error": "In our tests on over 100 crystals, our DFT code's and VASP's mean charges of an element differed by 0.01 e in the median, and by about 0.3 e at most, in perchlorates, where our DFT code's match a calculation with all the electrons."}, "notes": ["A Bader charge is not an oxidation state: in a salt it's usually smaller, and in an alloy it also counts how the atoms share the space.", "Our own script averages the atoms' charges, and gives any maximum of the density on a bond between two like atoms of a non-metal or metalloid to those atoms.", "The remaining notes are on the crystal's structure and ground state.", "The gap in r²SCAN is typically 20 to 30% too narrow, by our tests."], "values": {"mean_charges_e": {"Ca": 1.59, "Ge": 2.5, "O": -1.36}, "mean_basin_volumes_Å3": {"Ca": 11.5, "Ge": 6.4, "O": 13.3}}, "structure": {"cell": {"a": 5.146, "c": 15.143}, "sites": [["Ca", "6c", 0, 0, 0.1352], ["Ge", "6c", 0, 0, 0.3408], ["O", "18f", 0.0098, 0.398, 0.9287]], "relaxed_in": "r²SCAN", "starting_structure": "a calculated one from the Open Quantum Materials Database"}, "ground_state": {"method": "r²SCAN", "program": "our DFT code", "energy_above_hull_meV_per_atom": 83, "magnetic_order": "none"}, "notes_on_the_results": {"notes": ["The remaining notes are on the crystal's structure and ground state.", "The crystal lies 83 meV per atom above another structure of this formula, one from the Materials Project in space group I4_1/a."]}, "run_times": {"this_property": ["Our DFT code, r²SCAN single point with Bader charges (10 atoms, 7×7×7 k-mesh): 12 s on 4 vCPUs (AMD EPYC)."]}}